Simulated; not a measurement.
{"formula": "Cs2K3TlCl6", "space_group": "C2/m", "property": "spin–orbit splittings at the band edges", "method": {"name": "r²SCAN with spin–orbit coupling", "program": "dft", "known_error": "In our tests on 11 semiconductors with no atom heavier than tellurium, r²SCAN's split-off energies were typically 5% under the measured ones (in Carrier and Wei, arXiv:cond-mat/0403409), while its gaps are usually too narrow, and its spin splittings have had only one test against measurement (Sakano et al., arXiv:1205.3005)."}, "notes": ["The bands, and so the gap, were made self-consistent with spin–orbit coupling, with no atom moved.", "The crystal has an inversion, which with time reversal keeps every level twofold, so no band's spins are split.", "The ground state's gap with the coupling is from another run, whose band edges were sought in another way.", "Coordinates of k are in the reciprocal axes of the conventional cell.", "The remaining notes are on the crystal's structure and ground state.", "Without spin–orbit coupling, the gap in r²SCAN+rVV10 of a halide of Tl or Pb is typically about 10% too narrow.", "With spin–orbit coupling a gap in r²SCAN+rVV10 is usually too narrow, so it needn't be nearer the real one than the gap without."], "caution": "Some of these results are doubtful; see the notes after them.", "values": {"r²SCAN_gap_without_the_coupling_eV": 4.64, "r²SCAN_gap_with_the_coupling_eV": 4.34, "valence_top_at": "zone-boundary point k = (1, 0, −0.5)", "conduction_bottom_at": "zone-boundary point k = (0, 0, 0.5)", "valence_spin_splitting_meV": 0, "valence_spin_splitting_coefficient_α_eV_Å": 0, "conduction_spin_splitting_meV": 0, "conduction_spin_splitting_coefficient_α_eV_Å": 0}, "structure": {"cell": {"a": 20.099, "b": 4.54, "c": 9.263, "beta": 104.74}, "sites": [["Cs", "4i", 0.3343, 0, 0.1686], ["K", "2a", 0, 0, 0], ["K", "4i", 0.3333, 0, 0.6636], ["Tl", "2c", 0, 0, 0.5], ["Cl", "4i", 0.1593, 0, 0.1019], ["Cl", "4i", 0.1676, 0, 0.5635], ["Cl", "4i", 0.4931, 0, 0.7496]], "relaxed_in": "r²SCAN+rVV10", "starting_structure": "a calculated one from the Alexandria database"}, "ground_state": {"method": "r²SCAN+rVV10", "program": "dft", "energy_above_hull_meV_per_atom": 32, "magnetic_order": "none"}, "notes_on_the_results": {"notes": ["Without the coupling, the conduction edge at the zone-boundary point k = (0, 0, 0.5) has three levels within 1.36 eV. With it, the second pair of levels there lies 993 meV higher than the first, and the third 1.65 eV higher. The closest fit to one threefold level has a split-off energy of 836 meV. That doesn't count as a value, since levels so far apart may be unrelated, and fit by chance.", "Without the coupling, the valence edge isn't a threefold level that lies clear of the other bands, so it gets no split-off energy."]}, "run_times": {"this_property": ["r²SCAN single point, 2 runs (12 atoms): 10 s (24 k-points) and 25 s (96 k-points) on 4 vCPUs (Intel Xeon).", "r²SCAN single point with band energies, 2 runs (12 atoms, 24 k-points): 14 s (bands at 47 k-points) and 21 s (bands at 76 k-points) on 16 vCPUs (Intel Xeon).", "r²SCAN single point with band energies (12 atoms, 24 k-points, bands at 11 k-points): 12 s on 4 vCPUs (Intel Xeon).", "r²SCAN+SOC single point with band energies (12 atoms, 24 k-points, with a search for the band edges over many further k-points): 31 s on 16 vCPUs (Intel Xeon).", "Together these used 21 vCPU-minutes."]}}